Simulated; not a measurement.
{"formula": "Li4Dy3YS8", "space_group": "R-3m", "property": "orbital make-up of the electronic states", "method": {"name": "r²SCAN, with Löwdin's projections of the states", "program": "our DFT code", "known_error": "In our tests on 61 crystals, our DFT code and VASP agreed within 0.05 eV on a centre and 1 point on a share nine times in ten, but another choice of orbitals often changes a share by 10 to 60% of itself, and typically moves a centre by 0.1 eV, or by 0.3 for an early metal's d and 0.7 for a metal's p."}, "notes": ["Our DFT code projects the states on free atoms' orbitals, made orthogonal by Löwdin's method, and our own script averages over energy, so counts and shares are approximate.", "A shell's centre is the mean energy of the middle 80% of its filled states, over all its element's atoms, and its marks are the means around their 10% and 90% points. Its count includes its share of the bonds, so a formally empty shell has one too.", "Energies are from the valence-band top, and states are counted down to −17 eV. A shell may have gaps between its marks, so its centre is a mean and needn't be a level. Weight in a distant band can pull a mark far out, and the centre too.", "The shares of the highest filled and the lowest empty state are means over any states that are degenerate with them. Those within 0.3 eV can differ, since a flatter band nearby can outweigh that state.", "The rest of the states lies in shells that aren't named, such as most elements' outer s, or in no orbital, as between the atoms. Most metals' empty p shells aren't projected on, so their neighbours' counts and shares take in part of that weight.", "The d shells of Dy and Y are wide enough to take in part of the neighbours' states, so their weight in the filled states can be too high.", "The remaining notes are on the crystal's structure and ground state.", "Dy is calculated as trivalent, with its 4f electrons held in the core, so their moment and levels are left out. Its PAW file is pslibrary's, regenerated with an added f projector that was set by agreement with VASP.", "The gap in r²SCAN is usually too narrow, but the 4f levels that are left out, above all Pr's and Tb's, can really lie inside a wide gap, and make the real one narrower still."], "values": {"filled_shells": {"Dy 5d": {"electrons_per_atom": 1.8, "centre_eV": null, "lower_mark_eV": null, "upper_mark_eV": -1.2}, "Y 4d": {"electrons_per_atom": 1.8, "centre_eV": null, "lower_mark_eV": null, "upper_mark_eV": -1.2}, "S 3p": {"electrons_per_atom": 4.9, "centre_eV": -1.78, "lower_mark_eV": -3.1, "upper_mark_eV": -0.7}}, "shares_within_0.3_eV_of_the_valence_band_top_percent": {"S 3p": 97, "Dy 5d": 1, "the rest": 2}, "shares_within_0.3_eV_of_the_conduction_band_bottom_percent": {"Dy 5d": 59, "Y 4d": 21, "S 3p": 10, "the rest": 10}, "shares_of_the_highest_filled_state_percent": {"S 3p": 98, "the rest": 2}, "shares_of_the_lowest_empty_state_percent": {"Dy 5d": 63, "Y 4d": 19, "S 3p": 8, "the rest": 10}}, "structure": {"cell": {"a": 7.809, "c": 18.514}, "sites": [["Li", "3a", 0, 0, 0], ["Li", "9e", 0.5, 0, 0], ["Dy", "9d", 0.5, 0, 0.5], ["Y", "3b", 0, 0, 0.5], ["S", "6c", 0, 0, 0.2498], ["S", "18h", 0.1665, 0.8335, 0.0835]], "relaxed_in": "r²SCAN", "starting_structure": "a calculated one from the Alexandria database"}, "ground_state": {"method": "r²SCAN", "program": "our DFT code", "energy_above_hull_meV_per_atom": 0, "magnetic_order_without_4f_moments": "none"}, "notes_on_the_results": {"notes": ["Part of Dy 5d lies far down, among the s bands, which pull its lower mark down to −11.5 eV, and can pull its centre too, which comes out at −3.24 eV, so neither is given as a value.", "Part of Y 4d lies far down, among the s bands, which pull its lower mark down to −11.5 eV, and can pull its centre too, which comes out at −3.14 eV, so neither is given as a value."]}, "run_times": {"this_property": ["Our DFT code, r²SCAN single point with density of states (16 atoms, 4×4×4 k-mesh, 9×9×9 k-mesh for the density of states): 27 s on 16 vCPUs (Intel Xeon)."]}}